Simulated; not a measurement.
{"material": "amorphous SiO₂/largely crystalline HfO₂ with an oxide layer of 75% In and 25% Lu", "family": "dipole layers between amorphous silica and largely crystalline hafnia", "design": {"dopant": "In", "codopant": "Lu", "share": 25}, "added_cations_1e14_per_cm2": {"In": 5.44, "Lu": 1.81}, "method": "Learned potentials made this structure. NEP89 quenched the two films, and PET-MAD relaxed them, and then, with every mass set to 25 u, melted the middle of the stack at 5000 K, held it at 3200 K for 4.5 ps, cooled it to 1400 K in 9 ps and then to 100 K, and relaxed it. r²SCAN at 500 eV (PAW, Γ point, dipole correction) then relaxed it for up to 12 steps, towards 0.12 eV/Å. Atoms tagged 0 stayed where the potentials put them, and those tagged 2 moved as one body. The undoped stacks' and crystalline oxides' values were calculated beforehand in the DFT code, with the same PAW files. A threshold shift is the vacuum step of a blank, which is the same stack with a layer of HfO₂, less this stack's.", "check_against_measurements": "This method missed its check: for six elements, differences between mean shifts were 0.32 V off, where 0.25 was allowed and predicting no change gives 0.44. That supports a large change's direction, and not its size. The other quantities are unchecked. No measured shift was compared for In. No measured shift was compared for Lu.", "limits": "There is no silicon channel, gate metal or fixed charge, and the layer was put at the interface by hand. The potentials have no explicit long-range electrostatics. PET-MAD's energies favour large dipoles more than r²SCAN's do, so it probably exaggerates differences between layers. The slab's free faces can set its gap. The melt's height is fixed by an assumed volume for each oxide, which the added thickness mostly repeats.", "note": "This is one small glass. Its step scatters from glass to glass by 0.6 to 1.2 V, depending on the layer, so only the mean of many is a prediction. A state's shares are as the DFT code divides it among the atoms, and another division would give other shares.", "zero_of_the_shifts": "The blank only adds HfO₂ to HfO₂, which should shift nothing, yet its vacuum step lies 0.26 ± 0.05 V from that of the stack with no layer, for an unknown cause. So the zero of these shifts is unsure by about that much, and those from the blank were mostly more negative than the measured ones. This layer's mean shift is negative from the blank and positive from the stack with no layer, so the calculation doesn't show which way it moves a threshold.", "threshold_shift_of_all_cells_V": {"mean": -0.205, "standard_error": 0.072, "cells": 127, "mean_from_the_stack_with_no_layer": 0.057}, "r2SCAN": {"vacuum_step_hafnia_less_silica_eV": -2.845, "slab_gap_eV": 3.011, "highest_filled_state_shares": {"Si": 0.03, "O": 0.94, "Hf": 0.0, "In": 0.03, "Lu": 0.0}, "lowest_empty_state_shares": {"Si": 0.04, "O": 0.58, "Hf": 0.05, "In": 0.33, "Lu": 0.01}, "threshold_shift_V": 1.244, "largest_force_left_eV_per_angstrom": 0.116, "dopants": {"In": {"effective_coordination_number": 4.22, "oxygen_bond_angstrom": 2.093, "share_of_its_oxygens_on_Si": 0.58, "share_of_its_oxygens_on_Hf": 0.32}, "Lu": {"effective_coordination_number": 5.16, "oxygen_bond_angstrom": 2.194, "share_of_its_oxygens_on_Si": 0.18, "share_of_its_oxygens_on_Hf": 0.73}}, "Si_O_Si_bridges": 41, "oxygens_on_one_Si": 14, "O_O_bonds": 0}, "structure_from_the_learned_potentials": {"cell_angstrom": [10.5, 10.5, 29.0], "elements": "Si Si Si Si O Si O O O O O O O O Si O Si O O O O Si Si O Si O Si Si O Si O Si O O Si O O Si Si O Si O O O Si O Si O O O O O O O O Si O O O Si O O O O O O Si O O O Si O O O O Hf Hf Hf O O Hf O Hf O Hf O O Hf O O Hf Hf O O Hf Hf O O Hf Hf O O O O Hf O O Hf O Hf O O Hf O O O O O O O Hf O O O O Hf Hf O O O O O Hf Hf O O O O O O O O Hf Hf In In O O O Lu O O O In Lu O In O O O O O In In", "tags": "10110101010010101001100110010000001010010001110011011111001011010101111012222222211112211112212111111122111221212121221211121121221112221212222211111111111111111111", "positions_angstrom": [[4.367, 0.394, 13.638], [0.029, 0.477, 6.203], [5.304, 1.279, 11.031], [1.938, 2.378, 9.828], [0.359, 4.674, 5.564], [6.704, 9.062, 14.312], [9.82, 3.483, 7.586], [5.794, 7.751, 14.053], [0.684, 6.24, 7.773], [4.372, 1.377, 12.368], [0.181, 1.954, 5.551], [3.672, 9.9, 7.855], [0.307, 7.597, 9.845], [10.15, 7.222, 5.575], [4.436, 3.856, 9.487], [7.643, 7.976, 5.652], [10.305, 6.198, 9.219], [6.54, 6.491, 7.451], [8.519, 3.264, 5.283], [4.83, 10.475, 10.139], [1.199, 8.726, 12.053], [5.299, 6.483, 8.462], [2.772, 0.63, 7.254], [2.12, 1.524, 11.167], [9.661, 2.665, 10.793], [7.267, 3.893, 7.505], [9.726, 9.904, 8.724], [5.079, 6.85, 15.264], [4.418, 3.445, 7.954], [9.18, 8.419, 6.079], [9.658, 9.838, 5.403], [4.358, 3.107, 6.384], [4.987, 6.878, 5.372], [2.139, 1.494, 8.482], [10.063, 5.197, 12.29], [1.559, 10.446, 6.411], [9.179, 1.775, 14.638], [0.732, 6.16, 6.143], [6.57, 6.749, 5.862], [5.17, 7.995, 9.11], [3.713, 6.039, 6.035], [9.44, 8.628, 7.698], [3.912, 6.239, 7.639], [6.789, 1.148, 11.518], [4.152, 9.267, 9.285], [9.699, 1.228, 11.525], [8.556, 4.02, 8.46], [9.779, 0.637, 7.647], [5.199, 2.7, 10.283], [7.139, 9.19, 15.855], [2.232, 6.563, 5.642], [0.411, 2.884, 9.809], [5.222, 5.297, 9.599], [3.828, 5.901, 14.743], [8.423, 3.195, 9.878], [1.778, 9.293, 13.471], [7.074, 5.351, 5.212], [8.817, 5.601, 8.783], [8.108, 9.254, 13.382], [9.993, 3.36, 5.974], [0.915, 0.184, 13.705], [2.837, 8.669, 10.038], [3.708, 4.437, 5.687], [0.588, 9.994, 9.622], [3.584, 1.677, 6.295], [2.862, 3.751, 9.905], [7.146, 3.866, 5.88], [8.662, 5.523, 13.022], [0.787, 5.715, 13.165], [8.429, 9.789, 9.642], [1.276, 8.748, 10.413], [5.812, 2.971, 5.65], [9.918, 8.449, 18.496], [0.731, 6.637, 23.735], [7.734, 6.636, 23.728], [4.234, 0.018, 22.258], [5.983, 2.682, 23.358], [7.734, 0.02, 22.259], [5.984, 4.153, 21.965], [9.486, 6.681, 21.772], [9.483, 2.682, 23.365], [2.102, 3.271, 18.721], [2.673, 6.925, 19.632], [7.828, 0.102, 20.155], [9.716, 2.301, 16.43], [5.985, 6.68, 21.772], [9.484, 4.153, 21.974], [7.84, 4.199, 18.323], [7.453, 7.803, 18.941], [4.173, 5.479, 20.157], [9.35, 1.394, 19.616], [7.734, 5.268, 22.255], [7.73, 3.83, 23.785], [9.587, 9.068, 16.152], [0.734, 5.27, 22.261], [4.273, 9.267, 17.872], [2.26, 8.44, 18.316], [8.827, 0.757, 17.719], [0.754, 4.736, 18.038], [4.021, 4.123, 18.335], [4.617, 2.499, 19.269], [2.665, 5.675, 18.105], [2.48, 1.433, 21.775], [2.482, 9.406, 21.974], [9.312, 6.94, 19.623], [0.613, 0.522, 20.058], [0.742, 5.995, 19.939], [0.732, 0.02, 22.261], [5.985, 1.43, 21.775], [5.996, 6.563, 19.667], [2.48, 6.684, 21.777], [0.607, 3.823, 16.254], [4.234, 5.268, 22.256], [0.72, 0.967, 16.489], [4.235, 6.635, 23.731], [5.844, 10.334, 13.872], [9.483, 9.404, 21.969], [4.234, 3.828, 23.783], [2.221, 3.286, 14.172], [5.984, 9.402, 21.968], [5.998, 1.083, 19.638], [7.458, 2.581, 19.431], [7.765, 5.51, 20.171], [0.733, 1.387, 23.736], [5.949, 5.025, 18.333], [8.077, 9.365, 17.606], [2.483, 2.682, 23.361], [4.536, 7.947, 16.4], [7.732, 9.078, 23.786], [0.73, 9.08, 23.786], [9.838, 3.126, 18.57], [6.096, 10.201, 18.119], [0.834, 8.344, 16.802], [2.482, 7.932, 23.362], [4.234, 9.077, 23.785], [0.734, 3.83, 23.788], [3.341, 9.659, 13.384], [7.734, 1.387, 23.734], [4.272, 0.056, 20.151], [4.233, 1.386, 23.73], [2.484, 4.154, 21.972], [9.483, 1.433, 21.778], [5.984, 7.93, 23.358], [9.482, 7.931, 23.358], [4.331, 3.557, 14.391], [1.124, 2.092, 12.832], [6.289, 5.905, 15.758], [10.329, 5.427, 10.691], [10.084, 3.503, 12.207], [2.575, 1.315, 19.521], [9.327, 5.607, 18.166], [3.229, 0.428, 17.622], [3.977, 1.325, 14.878], [7.472, 4.731, 14.513], [1.729, 5.399, 14.907], [6.109, 3.573, 13.615], [8.194, 10.3, 11.524], [8.082, 3.701, 16.419], [1.482, 8.43, 14.822], [4.518, 7.914, 19.41], [0.779, 6.428, 16.627], [3.791, 3.519, 16.472], [9.55, 10.304, 14.561], [2.495, 1.858, 16.192]]}, "structure_after_r2SCAN": {"cell_angstrom": [10.5, 10.5, 29.0], "elements": "Si Si Si Si O Si O O O O O O O O Si O Si O O O O Si Si O Si O Si Si O Si O Si O O Si O O Si Si O Si O O O Si O Si O O O O O O O O Si O O O Si O O O O O O Si O O O Si O O O O Hf Hf Hf O O Hf O Hf O Hf O O Hf O O Hf Hf O O Hf Hf O O Hf Hf O O O O Hf O O Hf O Hf O O Hf O O O O O O O Hf O O O O Hf Hf O O O O O Hf Hf O O O O O O O O Hf Hf In In O O O Lu O O O In Lu O In O O O O O In In", "tags": "10110101010010101001100110010000001010010001110011011111001011010101111012222222211112211112212111111122111221212121221211121121221112221212222211111111111111111111", "positions_angstrom": [[4.701, 0.03, 13.415], [0.029, 0.477, 6.203], [5.278, 1.302, 10.897], [1.912, 2.398, 9.804], [0.359, 4.674, 5.564], [7.073, 8.804, 14.025], [9.82, 3.483, 7.586], [6.19, 7.472, 13.838], [0.684, 6.24, 7.773], [4.579, 1.286, 12.401], [0.181, 1.954, 5.551], [3.672, 9.9, 7.855], [0.189, 7.595, 9.851], [10.15, 7.222, 5.575], [4.311, 3.926, 9.456], [7.643, 7.976, 5.652], [10.318, 6.17, 9.189], [6.54, 6.491, 7.451], [8.519, 3.264, 5.283], [4.728, 10.452, 10.152], [1.287, 8.587, 11.996], [5.299, 6.483, 8.462], [2.772, 0.63, 7.254], [2.22, 1.63, 11.178], [9.615, 2.584, 10.773], [7.267, 3.893, 7.505], [9.726, 9.904, 8.724], [5.488, 6.603, 15.081], [4.418, 3.445, 7.954], [9.18, 8.419, 6.079], [9.658, 9.838, 5.403], [4.358, 3.107, 6.384], [4.987, 6.878, 5.372], [2.139, 1.494, 8.482], [10.334, 5.099, 12.202], [1.559, 10.446, 6.411], [9.867, 1.56, 14.321], [0.732, 6.16, 6.143], [6.57, 6.749, 5.862], [5.183, 8.0, 9.104], [3.713, 6.039, 6.035], [9.44, 8.628, 7.698], [3.912, 6.239, 7.639], [6.835, 1.27, 11.092], [4.124, 9.23, 9.259], [9.657, 1.146, 11.521], [8.556, 4.02, 8.46], [9.779, 0.637, 7.647], [4.952, 2.768, 10.355], [7.416, 9.123, 15.556], [2.232, 6.563, 5.642], [0.348, 2.732, 9.774], [5.173, 5.316, 9.612], [4.274, 5.63, 14.581], [8.409, 3.21, 9.88], [2.128, 9.071, 13.303], [7.074, 5.351, 5.212], [8.817, 5.601, 8.783], [8.479, 9.032, 13.132], [9.993, 3.36, 5.974], [1.418, 0.008, 13.656], [2.807, 8.562, 9.942], [3.708, 4.437, 5.687], [0.6, 9.975, 9.621], [3.584, 1.677, 6.295], [2.715, 3.852, 9.776], [7.146, 3.866, 5.88], [9.046, 5.618, 13.034], [1.188, 5.339, 13.023], [8.423, 9.767, 9.616], [1.258, 8.682, 10.349], [5.812, 2.971, 5.65], [10.22, 8.207, 18.23], [1.049, 6.403, 23.461], [8.052, 6.403, 23.454], [4.552, -0.216, 21.983], [6.301, 2.448, 23.084], [8.052, -0.214, 21.985], [6.301, 3.919, 21.691], [9.804, 6.448, 21.498], [9.801, 2.448, 23.09], [2.43, 3.045, 18.51], [3.014, 6.651, 19.343], [8.15, -0.151, 19.894], [10.106, 2.039, 16.22], [6.303, 6.447, 21.498], [9.802, 3.919, 21.7], [8.158, 3.934, 18.053], [7.763, 7.531, 18.634], [4.5, 5.221, 19.891], [9.671, 1.124, 19.344], [8.052, 5.034, 21.981], [8.047, 3.596, 23.511], [9.891, 8.797, 15.867], [1.052, 5.036, 21.986], [4.611, 9.029, 17.635], [2.586, 8.165, 18.054], [9.136, 0.501, 17.446], [1.082, 4.482, 17.814], [4.348, 3.83, 18.038], [4.929, 2.239, 19.031], [3.022, 5.406, 17.811], [2.798, 1.199, 21.501], [2.8, 9.172, 21.7], [9.615, 6.687, 19.335], [0.926, 0.253, 19.811], [1.064, 5.752, 19.658], [1.05, -0.214, 21.987], [6.303, 1.196, 21.501], [6.313, 6.29, 19.382], [2.798, 6.45, 21.503], [0.952, 3.562, 16.037], [4.552, 5.035, 21.982], [1.07, 0.707, 16.442], [4.553, 6.401, 23.457], [6.219, 9.986, 13.297], [9.8, 9.17, 21.695], [4.552, 3.594, 23.509], [2.617, 2.898, 14.066], [6.302, 9.168, 21.694], [6.312, 0.839, 19.373], [7.786, 2.318, 19.161], [8.082, 5.26, 19.901], [1.051, 1.154, 23.462], [6.266, 4.739, 18.074], [8.377, 9.124, 17.315], [2.801, 2.448, 23.087], [4.93, 7.724, 16.174], [8.05, 8.845, 23.511], [1.048, 8.846, 23.512], [10.171, 2.872, 18.339], [6.428, 9.956, 17.87], [1.143, 8.068, 16.572], [2.8, 7.698, 23.088], [4.552, 8.843, 23.511], [1.052, 3.596, 23.514], [3.701, 9.31, 13.039], [8.052, 1.153, 23.46], [4.592, -0.206, 19.885], [4.551, 1.152, 23.456], [2.802, 3.921, 21.698], [9.801, 1.199, 21.504], [6.302, 7.697, 23.084], [9.8, 7.697, 23.084], [4.74, 3.052, 14.084], [1.089, 1.963, 12.828], [6.757, 5.775, 15.643], [10.54, 5.338, 10.602], [10.083, 3.437, 12.153], [2.876, 1.068, 19.244], [9.64, 5.347, 17.896], [3.552, 0.165, 17.404], [4.475, 0.731, 14.83], [7.846, 4.59, 14.35], [2.197, 5.055, 14.75], [6.581, 3.29, 13.514], [8.072, 10.301, 11.468], [8.435, 3.379, 16.176], [1.888, 8.21, 14.66], [4.847, 7.645, 19.142], [1.125, 6.157, 16.39], [4.196, 3.146, 16.211], [9.969, 10.004, 14.251], [2.851, 1.48, 15.867]]}, "run_times": ["melt and quench of 2 cells with the learned potential PET-MAD, 64 runs (164 atoms): 2,206 to 5,253 s each on 4 vCPUs (AMD EPYC, Intel Xeon).", "r²SCAN relaxation, 128 runs (164 atoms): 121 to 874 s each on 16 vCPUs (AMD EPYC, Intel Xeon).", "HSE06 single point, 4 runs (164 atoms): 380 to 559 s each on 16 vCPUs (AMD EPYC)."]}